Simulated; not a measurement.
{"formula": "CaIrO3", "space_group": "R-3", "property": "Mössbauer parameters", "of": {"nucleus": "193Ir"}, "method": {"name": "r²SCAN", "program": "dft", "known_error": "These runs use the DFT code's usual PAW data, as the ground state did."}, "notes": ["The hyperfine field rests on the calculated magnetic order, leaves out its orbital and dipolar parts, which can be as large, and isn't given as a value. It has hardly been tested at this nucleus, and may be several times off.", "Spin–orbit coupling is left out, which can move the gradients at and beside Ir. In our tests it moved some heavy elements' by next to nothing, and Bi's in Bi₂Se₃ by over half.", "The gradients are those of the magnetic state, whose order, uneven filling of the orbitals or slight distortion can give a site a gradient or an asymmetry that the structure's symmetry forbids.", "The gradient at Ir depends on how its open d shell is filled, which spin–orbit coupling, left out here, can change. In our tests on four salts of Fe with nearly degenerate d orbitals, the splittings were mostly 1.6 to 3 times too large.", "The remaining notes are on the crystal's structure and ground state.", "Without a U, r²SCAN can turn an insulating oxide or halide with moments into a metal.", "The magnetic orders were compared without spin–orbit coupling, which is strong on Ir, and can change which is lowest.", "r²SCAN can give a metal moments that are too large, or that the real one lacks, and can choose the wrong order."], "caution": "The crystal's structure or ground state is in some doubt; see the notes after the results.", "values": {"sites": {"Ir": {"isomer_shift_mm_per_s": -1.05, "quadrupole_splitting_mm_per_s": -1.33, "Vzz_1e21_V_per_m2": -8.62, "asymmetry": 0, "Vzz_axis": "along c", "contact_hyperfine_field_T": null}}}, "structure": {"cell": {"a": 5.456, "c": 14.7}, "sites": [["Ca", "6c", 0, 0, 0.1366], ["Ir", "6c", 0, 0, 0.3386], ["O", "18f", 0.014, 0.384, 0.9271]], "relaxed_in": "r²SCAN", "starting_structure": "a calculated one from the Open Quantum Materials Database"}, "ground_state": {"method": "r²SCAN", "program": "dft", "energy_above_hull_meV_per_atom": 110, "magnetic_order": "antiferromagnetic", "kind_of_order_is_decided_in_this_method": false}, "notes_on_the_results": {"notes": ["The parameters are for atoms at rest. Velocities are for the γ ray of 73 keV. The splitting has the sign of eQVzz, for the ground level's tabulated quadrupole moment Q of +751 mb (Stone, IAEA, INDC(NDS)-0833, 2021).", "At Ir the calculation gives a contact hyperfine field of size 25.6 T.", "By Löwdin's projections in the DFT code, Ir's d orbitals hold 7.04 electrons, and dxy + dx²−y² − (dxz + dyz)/2 − dz² is −0.26, with z along the axis of Vzz. These counts move charge from anions to cations, so they compare only between sites with like neighbours, and to about 0.03 electron. A positive imbalance makes Vzz more positive, but uneven p orbitals, which aren't counted, often outweigh it.", "The isomer shift is against Ir metal, from the density at the nucleus by a straight line that is fitted to the measured shifts of 7 sites. So few sites make the known error itself unsure, and five of them are complex ions, which we calculated in salts of our own choice.", "The remaining notes are on the crystal's structure and ground state.", "The crystal lies 110 meV per atom above another structure of this formula, a measured one (COD 9010357) in space group Cmcm.", "The magnetic order is undecided, since the lowest states are too close to rank with confidence.", "The Ir ions lie on a symmetry axis and, by a rough count from the net moment, may have their d level partly filled, and no run started from a Jahn–Teller distortion that alternates from ion to ion. So r²SCAN could have missed a gap that needs such a distortion, or an order of the orbitals or charges.", "We don't give the band gap with spin–orbit coupling, which is in doubt."]}, "run_times": {"this_property": ["r²SCAN single point with electric field gradients (20 atoms, 864 k-points, spin-polarised): 74 s on 16 vCPUs (Intel Xeon).", "r²SCAN single point with electric field gradients on a coarser k-mesh as a check (20 atoms, 392 k-points, spin-polarised): 28 s on 16 vCPUs (Intel Xeon).", "r²SCAN single point (20 atoms, 392 k-points, spin-polarised): 24 s on 16 vCPUs (AMD EPYC).", "Together these used 34 vCPU-minutes."]}}